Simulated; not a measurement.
{"formula": "Zr3Ti2Ga3", "space_group": "P6_3/mcm", "property": "a calculation that gave no result", "of": {"calculation": "magnetocrystalline anisotropy", "settings": {"functional": "r2SCAN", "self-consistent": false}}, "method": {"name": "magnetocrystalline anisotropy, for the crystal as relaxed in r²SCAN", "program": "dft"}, "notes": ["The remaining notes are on the crystal's structure and ground state.", "r²SCAN can give a metal moments that are too large, or that the real one lacks, and can choose the wrong order."], "caution": "The crystal's structure or ground state is in some doubt; see the notes after the results.", "structure": {"cell": {"a": 7.928, "c": 5.491}, "sites": [["Zr", "6g", 0.2443, 0, 0.25], ["Ti", "4d", "1/3", "2/3", 0], ["Ga", "6g", 0.5999, 0, 0.25]], "relaxed_in": "r²SCAN", "starting_structure": "a measured one from the Crystallography Open Database"}, "ground_state": {"method": "r²SCAN", "program": "dft", "energy_above_hull_meV_per_atom": 0, "magnetic_order": "ferromagnetic", "kind_of_order_is_decided_in_this_method": false}, "notes_on_the_results": {"notes": ["The anisotropy is not settled, since the spins' response to spin–orbit coupling could not be solved.", "The remaining notes are on the crystal's structure and ground state.", "The magnetic order is undecided, since the lowest states are too close to rank with confidence."]}, "run_times": {"this_calculation": ["r²SCAN single point with force-theorem magnetic anisotropy, stopped by an error (16 atoms, 175 k-points, spin-polarised): 34 s on 16 vCPUs (AMD EPYC)."]}}